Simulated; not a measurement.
{"film": "amorphous InGaZnO₄", "defect": "an oxygen vacancy", "method": "Plane-wave PAW DFT in VASP 6.6.1, with the potentials In_d, Ga_d_GW, Zn, O and H, at 450 eV, in a periodic amorphous cell of about 72 metal atoms, made self-consistent at the one k-point (¼, ¼, ¼). Each run begins with a rough one in PBEsol, which in a charged cell gives a BRMIX warning, as it starts from neutral atoms. Every run is a single point at a structure that r²SCAN relaxed in our DFT code, in a cell that a learned potential had quenched. A defect's structure is a minimum from a search about one site. It needn't be the lowest there, nor its charge the stable one. The cell has one defect for about 100 O, and a uniform background cancels any charge. Its O are matched to the perfect film's by the least movement, which also names any vacant site, and a distance from the defect is from the nearest of that site and its H. r²SCAN and LAK are meta-GGAs, and HSE06 is a screened hybrid. A shift is a core electron's binding energy, as XPS sees it, less its element's mean in the perfect cell. An initial-state shift has no hole, and is that of the depth of r²SCAN's 1s level, for the metals too. A shift with the hole comes from the cost in total energy of taking an electron from one atom's O 1s, In 3d, Ga 2p or Zn 2p shell and out of the cell, while the valence electrons relax, without spin, and the atoms and the other core electrons are held. That cost less the 1s level's depth is set against its mean over eight O, or two atoms of that metal, drawn at random from the perfect cell, and the difference is added to the initial-state shift. A defect's cell is aligned with the perfect one on the levels of the half of the atoms that lie furthest from the defect. The atoms described are any hydroxyl's O, the nearest metal to any H on metal and, where electrons are trapped, the nearby metal or pair of metals whose spheres gain most s electrons in r²SCAN. Beside an H, those must also match the metals that hold the electrons in our DFT code. If that leaves no O or no metal, the most changed one is added, which is that within 4 Å whose 1s level the defect moves most, up or down. In, Ga and Zn count as bonded to O within 2.65, 2.35 and 2.5 Å, and to H within 2.45, 2.2 and 2.25, and H to O within 1.3.", "film's_making": "The film is modelled by 8 cubic, periodic and stoichiometric cells of 168 atoms, with no surface and no hydrogen of their own. A learned potential cooled each from a melt, at 10 K/ps from 1,900 to 700 K, at no pressure. r²SCAN relaxed the cells to zero pressure, though a cube keeps a shear stress of about 1 GPa, and aged them: it put a vacancy (neutral, and +2) or a proton at each O, or a hydride beside each metal atom, relaxed, undid that and relaxed again, and kept any form that was over 0.04 eV lower with no O–O or metal–metal bond. A wider search can still find lower ones. A sputtered or ALD film isn't made so, and its structure may differ.", "known_errors": "An initial-state shift can have the wrong sign beside a defect: in our first 450 or so defects, r²SCAN's hole added 0.4 to 1.0 eV at a hydroxyl, and took 0.3 to 1.0 eV from a metal with trapped electrons, 0.2 ± 0.1 from a hydride's metal and 0.1 ± 0.2 from an O beside a vacancy. Beside a charged defect that was alone, with no free carriers, the shifts would be roughly 0.2 eV higher for each positive charge and lower for each negative one, which can be 100% of them, and that isn't added. The few drawn atoms leave the zero of the shifts with a hole unsure by about 0.04 eV, or 8% of a shift of 0.5 eV. In five defects' cells, a cutoff of 600 eV or four k-points moved r²SCAN's shifts by at most 0.01 eV, or 2% of their mean size. Between gases, such shifts were within about 5% of those of PySCF with all electrons, though each metal had only two or three gases. No larger cell was tried, and no second code has repeated a film.", "lab_check": "Against hydroxyls' measured O 1s shifts in eight crystalline hydroxides and oxyhydroxides, r²SCAN's were 14% (0.16 eV) off on average, mostly too small, which passes our bar of 25%. LAK's and HSE06's were 12% off. In amorphous InGaZnO₄, ZnGa₂O₄ and ZnAl₂O₄, seven separations of O 1s from a metal's line, less the same in that metal's own oxide, were 92% (0.23 eV) off in r²SCAN, which misses that bar, though the sources themselves scatter by 0.1 to 0.3 eV. The shifts of metal–metal bonds in GaSe and InSe had the right sign and were 33% too small, but are too few for a test. No shift at a vacancy or a hydride was checked.", "series": "XPS shifts: oxygen vacancies in amorphous InGaZnO₄", "cell": {"name": "cell 4, site 106", "atoms_with_no_defect": "In24 Ga24 Zn24 O96", "side_Å": 12.96, "film's_density_g/cm³": 5.84}, "charge": "+2", "metals_about_the_vacant_site_in_the_perfect_film": "GaZn2", "atoms_within_4_Å_of_the_defect_or_described_below,_by_their_numbers_in_this_cell,_xyz_in_Å": "the vacant site: 0.00 0.00 0.00; Zn 60: 2.42 -0.40 -0.99; O 105: 1.74 1.18 -1.67; Zn 52: -1.85 -2.01 -0.35; Zn 71: -1.63 0.97 -2.13; Ga 36: -0.87 2.72 0.51; O 72: -2.62 -0.51 -1.23; O 140: -1.06 1.90 2.11; O 89: -1.36 2.54 -1.19; O 102: 1.59 -1.83 -2.03; O 128: -0.32 -0.04 -3.26; O 134: 0.59 -0.81 3.30; O 112: 0.91 3.33 0.34; O 101: -1.74 -2.70 1.35; Ga 43: 0.06 -1.89 -2.96; Ga 34: 2.16 2.73 -0.91; O 149: 2.02 1.73 2.47; O 142: 3.58 -0.63 0.62; O 103: -1.23 -2.86 -1.98; Ga 30: -0.70 -2.10 3.13; In 22: 0.39 1.22 3.69", "atoms": [{"line": "O 1s of atom 72", "is": "the most changed O within 4 Å", "neighbours_(and_how_many_O_each_metal_has)": "Ga at 1.87 Å (4 O), Zn at 1.90 Å (3 O), Zn at 1.99 Å (4 O), In at 2.36 Å (5 O)", "from_the_defect_Å": 2.94, "in_the_perfect_film": "Ga at 1.82 Å (4 O), Zn at 1.95 Å (4 O), Zn at 1.98 Å (4 O), In at 2.48 Å (5 O)", "moved_from_there_Å": 0.13, "initial-state_shift_in_r²SCAN_eV": 0.84, "of_which_the_change_from_the_perfect_film_eV": 0.71, "shift_with_the_hole_eV": {"r²SCAN": 0.86, "LAK": 0.85, "HSE06": 0.87}}, {"line": "Zn 2p of atom 52", "is": "the most changed metal within 4 Å", "neighbours": "O at 1.84, 1.90 and 1.94 Å; nearest metal Ga at 2.76 Å", "from_the_defect_Å": 2.76, "in_the_perfect_film": "O at 1.94, 1.95, 1.96 and 2.06 Å; nearest metal Ga at 3.07 Å", "moved_from_there_Å": 0.8, "initial-state_shift_in_r²SCAN_eV": 1.21, "of_which_the_change_from_the_perfect_film_eV": 1.17, "shift_with_the_hole_eV": {"r²SCAN": 1.11, "LAK": 1.08, "HSE06": 1.17}}], "other_atoms_within_4_Å": {"columns": "the atom (and its neighbours), its distance from the defect in Å, its initial-state shift in r²SCAN, and the change in that from the perfect film, in eV", "rows": ["Zn 60 (4 O) 2.64 0.75 0.37", "O 105 (GaZn2, was GaZn3) 2.68 0.31 -0.40", "Zn 71 (4 O) 2.85 0.05 0.21", "Ga 36 (4 O) 2.90 0.52 0.56", "O 140 (In2GaZn) 3.03 0.19 0.07", "O 89 (GaZn2) 3.12 0.20 0.39", "O 102 (Ga2Zn) 3.16 0.44 0.04", "O 128 (InGaZn2) 3.28 0.66 0.12", "O 134 (InGaZn) 3.45 0.21 0.12", "O 112 (InGa3, was Ga3) 3.47 0.65 0.20", "O 101 (Ga2Zn2) 3.49 0.93 0.32", "Ga 43 (4 O) 3.51 0.35 0.07", "Ga 34 (4 O) 3.60 0.03 -0.13", "O 149 (In2Ga) 3.63 0.06 0.08", "O 142 (InGaZn2) 3.69 1.33 0.20", "O 103 (GaZn3, was GaZn2) 3.69 0.60 0.23", "Ga 30 (5 O) 3.83 0.28 0.15", "In 22 (5 O) 3.91 -0.13 0.07"]}, "initial-state_shifts_in_r²SCAN_of_the_cell's_95_O": {"mean_change_from_the_perfect_film_of_the_12_within_4_Å_eV": 0.17, "greatest_eV": {"here": 1.33, "at_the_same_sites_in_the_perfect_film": 1.13}, "number_over_+0.8_eV": {"here": 4, "at_the_same_sites_in_the_perfect_film": 1}}, "rough_addition_to_the_shifts_beside_the_defect_if_it_were_alone,_with_no_background_or_free_carriers,_as_a_point_charge_in_the_film's_calculated_static_permittivity_eV": 0.39, "mean_seconds_for_one_hole_on_16_vCPUs,_with_the_last_two_starting_from_r²SCAN's_orbitals": {"the start in PBEsol": 318, "r²SCAN": 471, "LAK": 570, "HSE06": 3096}, "run_times": ["r²SCAN ground state, with core levels and field gradients, in VASP, 2 runs (167 to 168 atoms): 695 to 1,881 s each on 16 vCPUs (AMD EPYC, Intel Xeon).", "single points with a core hole in r²SCAN, then LAK, then HSE06, in VASP, 2 runs (167 atoms): 3,568 to 5,344 s each on 16 vCPUs (AMD EPYC).", "LAK ground state, with core levels and field gradients, in VASP (167 atoms): 1,277 s on 16 vCPUs (AMD EPYC).", "HSE06 ground state, with core levels and field gradients, in VASP (167 atoms): 4,403 s on 16 vCPUs (AMD EPYC)."]}